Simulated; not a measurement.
{"series": "Wet etching by NH₃, with 3 further water molecules: Si–NHSiH₃, with NH₂ or OH on the centre", "what_changes": "the number of OH groups on the centre", "about": "These values are gathered from the members' own records, and the series may have further members that aren't given here. A pair of members is compared in the methods that have both. The methods disagree on it if two put it in opposite orders, each by more than any stated margin, and it's otherwise too close to tell if one is within that margin. Signs are counted likewise. A percentage is null where the mean size is within the margin. Agreement between methods doesn't show that they're right.", "quantities": [{"quantity": "the free-energy barrier at 25 °C, in kJ/mol, as the largest rise from the separate reactants, their complex or an intermediate", "methods_and_checks": ["Each cluster is a free molecule, whose name gives the bond that breaks after a dash, or as atoms 1 and 2 of its SMILES, and one step's rate isn't a film's etch rate. The functionals' values are def2-TZVPD single points by PySCF 2.15.1, in SMD water unless another continuum is named, on B3LYP-D4's structures, which a learned potential proposed, and with B3LYP-D4's vibrations. Any CCSD(T) is Psi4 1.11's DLPNO, with MP2's correction to the basis limit and ωB97M-V's solvation. The separate reactants are the cluster alone, and the etchant with its waters, each at 1 mol/L but for water, which is pure. Every method's barrier is along the path whose top is the lowest found by ωB97M-V, though it may start from a minimum beside that path, and every method's highest free energy is on that same path, which needn't be the lowest by the other methods. These calculations missed their check against measurements. ωB97M-V's barriers are 13 kJ/mol (17%) off on average for molecules in water, and order 49 of 53 clearly different pairs rightly, but its differences are about as far off as the measured ones are large. Against films' etch rates it's 27 kJ/mol (30%) off for Si, Ge and their compounds, and 44 (54%) too low for metals' oxides. It orders only 24 of 35 clear pairs of films rightly, and wrongly makes nitride faster than silica in dilute HF, and Ge slower than Si in H₂O₂."], "members": [{"member": "Si(NH₂)₃–NHSiH₃", "note": "Associative.", "ωB97M-V": 109.7, "PBE0-D3(BJ)": 98.1, "r²SCAN-D4": 96.2, "LC-ωPBE-D3(BJ)": 102.3, "ωB97M-V in C-PCM": 127.5}, {"member": "Si(NH₂)₂(OH)–NHSiH₃", "note": "Associative. Its record lists a doubt.", "ωB97M-V": 91.5, "PBE0-D3(BJ)": 83.1, "r²SCAN-D4": 77.8, "LC-ωPBE-D3(BJ)": 84.3, "ωB97M-V in C-PCM": 101.5}, {"member": "Si(OH)₃–NHSiH₃", "note": "Associative.", "ωB97M-V": 80.8, "PBE0-D3(BJ)": 89.7, "r²SCAN-D4": 82.4, "LC-ωPBE-D3(BJ)": 85.3, "CCSD(T)": 90.2, "ωB97M-V in C-PCM": 86.3}], "agreement": {"margin": 4.0, "all methods": {"on_each_member's_sign": {"agree": 3, "disagree": 0}, "on_each_pair's_order": {"agree": 2, "disagree": 1}}, "PBE0-D3(BJ) against ωB97M-V": {"on_each_member's_sign": {"agree": 3, "disagree": 0}, "on_each_pair's_order": {"agree": 2, "disagree": 1}, "mean_difference": -3.7, "mean_absolute_difference_as_percent_of_the_mean_size": 10.2, "mean_absolute_difference_in_changes_between_members_as_percent_of_their_mean_size": 70.9}, "r²SCAN-D4 against ωB97M-V": {"on_each_member's_sign": {"agree": 3, "disagree": 0}, "on_each_pair's_order": {"agree": 2, "disagree": 1}, "mean_difference": -8.53, "mean_absolute_difference_as_percent_of_the_mean_size": 10.2, "mean_absolute_difference_in_changes_between_members_as_percent_of_their_mean_size": 52.9}, "LC-ωPBE-D3(BJ) against ωB97M-V": {"on_each_member's_sign": {"agree": 3, "disagree": 0}, "on_each_pair's_order": {"agree": 2, "disagree": 0, "too_close_to_tell": 1}, "mean_difference": -3.37, "mean_absolute_difference_as_percent_of_the_mean_size": 6.8, "mean_absolute_difference_in_changes_between_members_as_percent_of_their_mean_size": 41.2}, "ωB97M-V in C-PCM against ωB97M-V": {"on_each_member's_sign": {"agree": 3, "disagree": 0}, "on_each_pair's_order": {"agree": 3, "disagree": 0}, "mean_difference": 11.1, "mean_absolute_difference_as_percent_of_the_mean_size": 11.8, "mean_absolute_difference_in_changes_between_members_as_percent_of_their_mean_size": 42.6}}}, {"quantity": "the path's highest free energy above the separate reactants at 25 °C, in kJ/mol", "methods_and_checks": ["Each cluster is a free molecule, whose name gives the bond that breaks after a dash, or as atoms 1 and 2 of its SMILES, and one step's rate isn't a film's etch rate. The functionals' values are def2-TZVPD single points by PySCF 2.15.1, in SMD water unless another continuum is named, on B3LYP-D4's structures, which a learned potential proposed, and with B3LYP-D4's vibrations. Any CCSD(T) is Psi4 1.11's DLPNO, with MP2's correction to the basis limit and ωB97M-V's solvation. The separate reactants are the cluster alone, and the etchant with its waters, each at 1 mol/L but for water, which is pure. Every method's barrier is along the path whose top is the lowest found by ωB97M-V, though it may start from a minimum beside that path, and every method's highest free energy is on that same path, which needn't be the lowest by the other methods. These calculations missed their check against measurements. ωB97M-V's barriers are 13 kJ/mol (17%) off on average for molecules in water, and order 49 of 53 clearly different pairs rightly, but its differences are about as far off as the measured ones are large. Against films' etch rates it's 27 kJ/mol (30%) off for Si, Ge and their compounds, and 44 (54%) too low for metals' oxides. It orders only 24 of 35 clear pairs of films rightly, and wrongly makes nitride faster than silica in dilute HF, and Ge slower than Si in H₂O₂."], "members": [{"member": "Si(NH₂)₃–NHSiH₃", "ωB97M-V": 109.7, "PBE0-D3(BJ)": 98.1, "r²SCAN-D4": 94.2, "LC-ωPBE-D3(BJ)": 102.3, "ωB97M-V in C-PCM": 127.5}, {"member": "Si(NH₂)₂(OH)–NHSiH₃", "ωB97M-V": 91.5, "PBE0-D3(BJ)": 83.1, "r²SCAN-D4": 77.8, "LC-ωPBE-D3(BJ)": 84.3, "ωB97M-V in C-PCM": 101.5}, {"member": "Si(OH)₃–NHSiH₃", "ωB97M-V": 80.8, "PBE0-D3(BJ)": 89.7, "r²SCAN-D4": 82.4, "LC-ωPBE-D3(BJ)": 85.3, "CCSD(T)": 90.2, "ωB97M-V in C-PCM": 86.3}], "agreement": {"margin": 4.0, "all methods": {"on_each_member's_sign": {"agree": 3, "disagree": 0}, "on_each_pair's_order": {"agree": 2, "disagree": 1}}, "PBE0-D3(BJ) against ωB97M-V": {"on_each_member's_sign": {"agree": 3, "disagree": 0}, "on_each_pair's_order": {"agree": 2, "disagree": 1}, "mean_difference": -3.7, "mean_absolute_difference_as_percent_of_the_mean_size": 10.2, "mean_absolute_difference_in_changes_between_members_as_percent_of_their_mean_size": 70.9}, "r²SCAN-D4 against ωB97M-V": {"on_each_member's_sign": {"agree": 3, "disagree": 0}, "on_each_pair's_order": {"agree": 2, "disagree": 1}, "mean_difference": -9.2, "mean_absolute_difference_as_percent_of_the_mean_size": 10.9, "mean_absolute_difference_in_changes_between_members_as_percent_of_their_mean_size": 59.2}, "LC-ωPBE-D3(BJ) against ωB97M-V": {"on_each_member's_sign": {"agree": 3, "disagree": 0}, "on_each_pair's_order": {"agree": 2, "disagree": 0, "too_close_to_tell": 1}, "mean_difference": -3.37, "mean_absolute_difference_as_percent_of_the_mean_size": 6.8, "mean_absolute_difference_in_changes_between_members_as_percent_of_their_mean_size": 41.2}, "ωB97M-V in C-PCM against ωB97M-V": {"on_each_member's_sign": {"agree": 3, "disagree": 0}, "on_each_pair's_order": {"agree": 3, "disagree": 0}, "mean_difference": 11.1, "mean_absolute_difference_as_percent_of_the_mean_size": 11.8, "mean_absolute_difference_in_changes_between_members_as_percent_of_their_mean_size": 42.6}}}, {"quantity": "the free energy of the whole reaction with the neutral reagent, between separate molecules with no explicit water at 25 °C, in kJ/mol", "methods_and_checks": ["Each cluster is a free molecule, whose name gives the bond that breaks after a dash, or as atoms 1 and 2 of its SMILES, and one step's rate isn't a film's etch rate. The functionals' values are def2-TZVPD single points by PySCF 2.15.1, in SMD water unless another continuum is named, on B3LYP-D4's structures, which a learned potential proposed, and with B3LYP-D4's vibrations. Any CCSD(T) is Psi4 1.11's DLPNO, with MP2's correction to the basis limit and ωB97M-V's solvation. The separate reactants are the cluster alone, and the etchant with its waters, each at 1 mol/L but for water, which is pure.", "Against eight measured equilibria, ωB97M-V's net reactions are 28 kJ/mol (109%) too favourable for the four in which HF replaces a borate's OH, and 6 (47%) off on average for the rest."], "members": [{"member": "Si(NH₂)₃–NHSiH₃", "ωB97M-V": 11.3, "PBE0-D3(BJ)": 12.2, "r²SCAN-D4": 11.6, "LC-ωPBE-D3(BJ)": 12.8, "CCSD(T)": 12.3, "ωB97M-V in C-PCM": 11.4}, {"member": "Si(NH₂)₂(OH)–NHSiH₃", "ωB97M-V": 10.9, "PBE0-D3(BJ)": 11.1, "r²SCAN-D4": 10.9, "LC-ωPBE-D3(BJ)": 11.9, "CCSD(T)": 12.0, "ωB97M-V in C-PCM": 12.5}, {"member": "Si(OH)₃–NHSiH₃", "ωB97M-V": 6.9, "PBE0-D3(BJ)": 7.0, "r²SCAN-D4": 6.8, "LC-ωPBE-D3(BJ)": 7.6, "CCSD(T)": 8.5, "ωB97M-V in C-PCM": 8.5}], "agreement": {"margin": 4.0, "all methods": {"on_each_member's_sign": {"agree": 3, "disagree": 0}, "on_each_pair's_order": {"agree": 0, "disagree": 0, "too_close_to_tell": 3}}, "PBE0-D3(BJ) against ωB97M-V": {"on_each_member's_sign": {"agree": 3, "disagree": 0}, "on_each_pair's_order": {"agree": 1, "disagree": 0, "too_close_to_tell": 2}, "mean_difference": 0.4, "mean_absolute_difference_as_percent_of_the_mean_size": 4.1, "mean_absolute_difference_in_changes_between_members_as_percent_of_their_mean_size": null}, "r²SCAN-D4 against ωB97M-V": {"on_each_member's_sign": {"agree": 3, "disagree": 0}, "on_each_pair's_order": {"agree": 1, "disagree": 0, "too_close_to_tell": 2}, "mean_difference": 0.0667, "mean_absolute_difference_as_percent_of_the_mean_size": 1.4, "mean_absolute_difference_in_changes_between_members_as_percent_of_their_mean_size": null}, "LC-ωPBE-D3(BJ) against ωB97M-V": {"on_each_member's_sign": {"agree": 3, "disagree": 0}, "on_each_pair's_order": {"agree": 1, "disagree": 0, "too_close_to_tell": 2}, "mean_difference": 1.07, "mean_absolute_difference_as_percent_of_the_mean_size": 11.0, "mean_absolute_difference_in_changes_between_members_as_percent_of_their_mean_size": null}, "CCSD(T) against ωB97M-V": {"on_each_member's_sign": {"agree": 3, "disagree": 0}, "on_each_pair's_order": {"agree": 0, "disagree": 0, "too_close_to_tell": 3}, "mean_difference": 1.23, "mean_absolute_difference_as_percent_of_the_mean_size": 12.7, "mean_absolute_difference_in_changes_between_members_as_percent_of_their_mean_size": null}, "ωB97M-V in C-PCM against ωB97M-V": {"on_each_member's_sign": {"agree": 3, "disagree": 0}, "on_each_pair's_order": {"agree": 0, "disagree": 0, "too_close_to_tell": 3}, "mean_difference": 1.1, "mean_absolute_difference_as_percent_of_the_mean_size": 11.3, "mean_absolute_difference_in_changes_between_members_as_percent_of_their_mean_size": null}}}]}